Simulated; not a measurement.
{"formula": "NaCrSi2O6", "space_group": "C2/c", "property": "relaxed structure and ground state", "method": {"name": "PBE+U (U = 2.8 eV on Cr)", "program": "dft", "in_general": "The crystal is relaxed with density functional theory in a plane-wave PAW code, using PBE+U, with spin. That is PBE, a GGA functional, with Dudarev's U of 2.4 eV on V, 2.8 eV on Cr, 3.9 eV on Mn, 3.5 eV on Fe, 3.32 eV on Co, 6.2 eV on Ni, 4.38 eV on Mo and 6.2 eV on W. DFT starts from a learned potential's guess (PET-MAD or PET-OMat) where that lies near the starting structure, and from the starting structure too where the guess goes far. A few collinear magnetic orders are tried wherever a moment survives, and the relaxation keeps the starting symmetry unless such an order, or an order of the orbitals, lowers it. All this is at 0 K, for perfectly ordered crystals, without zero-point energy, spin–orbit coupling or long-range dispersion forces. Each U acts on the metal's d orbitals, made orthogonal to its neighbours' orbitals. The values are those that Wang et al. use (2021, Sci. Rep. 11, 15496), but we refitted V's, Cr's and Fe's to measured enthalpies, since theirs act on other orbitals and are too strong on these. With a U the d electrons can settle in several states. So where a magnetic ion's electrons have a choice of orbitals, or a magnet has little or no gap, the DFT code searches for the lowest state within the cell. Where its orbitals have less symmetry than the crystal, the atoms are free to follow.", "caveats": ["The reference energies of O₂, F₂, Cl₂ and each metal with a U, and most values of U, were fitted to measured formation enthalpies, which may have included this crystal's."]}, "caution": "Some of these results are doubtful; see the notes after them.", "values": {"volume_Å3_per_atom": 10.9, "density_g_per_cm3": 3.46, "formation_energy_eV_per_atom": -2.792, "band_gap_eV": 2.7, "least_direct_gap_eV": 2.83, "magnetic_order": "ferromagnetic", "net_spin_moment_μB_per_formula_unit": 3.0, "largest_atomic_spin_moment_μB": 2.44}, "structure": {"cell": {"a": 9.718, "b": 8.818, "c": 5.342, "beta": 107.77}, "sites": [["Na", "4e", 0, 0.2011, 0.25], ["Cr", "4e", 0, 0.5934, 0.25], ["Si", "8f", 0.2079, 0.0913, 0.767], ["O", "8f", 0.1136, 0.4203, 0.1369], ["O", "8f", 0.1393, 0.2576, 0.6966], ["O", "8f", 0.1478, 0.0086, 0.9908]], "relaxed_in": "PBE+U (U = 2.8 eV on Cr)", "starting_structure": "a measured one from the Crystallography Open Database", "before_relaxation": {"space_group": "C2/c", "cell": {"a": 9.572, "b": 8.709, "c": 5.268, "beta": 107.5}, "sites": [["Na", "4e", 0, 0.2001, 0.25], ["Cr", "4e", 0, 0.5923, 0.25], ["Si", "8f", 0.2074, 0.0918, 0.7657], ["O", "8f", 0.1137, 0.4216, 0.1366], ["O", "8f", 0.1395, 0.2589, 0.6967], ["O", "8f", 0.1471, 0.0095, 0.9908]]}}, "measured": ["Measured at an unlisted temperature: a = 9.572 Å, b = 8.709 Å, c = 5.268 Å and β = 107.50° (Origlieri et al., American Mineralogist 88, 1025, 2003; COD 9003044). The relaxed volume is 4.1% larger. In the measured cell, the relaxed fractional coordinates put every atom within 0.02 Å of its measured place."], "notes_on_the_results": {"notes": ["Relaxed NaCrSi₂O₆: space group C2/c, 20 atoms in the primitive cell, 10.90 Å³ per atom, 3.46 g/cm³", "Neighbours: Na has 8 O (6 at 2.39 to 2.45 and 2 at 2.84 Å). Cr has 6 O (2 at 1.97, 2 at 2.03 and 2 at 2.08 Å) [CrO₆ octahedron, angles 80 to 96°]. Si has 4 O (1 at 1.61, 2 at 1.65 and 1 at 1.66 Å) [SiO₄ tetrahedron, angles 105 to 117°]. O1 has 1 Si at 1.65 Å, 2 Cr at 2.03 and 2.08 Å and 1 Na at 2.39 Å. O2 has 1 Si at 1.61 Å, 1 Cr at 1.97 Å (Si–O–Cr 146°) and 1 Na at 2.41 Å. O3 has 2 Si at 1.65 and 1.66 Å (140° apart) and 2 Na at 2.45 and 2.84 Å. The shortest Na–Si distance is 3.04 Å, Si–Si 3.12 Å, Cr–Cr 3.14 Å, Cr–Si 3.20 Å and Na–Cr 3.23 Å.", "Formation energy: −2.792 eV per atom, from bcc Na (space group Im-3m), Cr's fitted energy, Si (space group Fd-3m) and O₂'s fitted energy.", "Magnetism: undecided, since the lowest states are too close to rank with confidence. One has opposed spins and no net moment, and the results here are for another, which is ferromagnetic, with a net moment of 3.00 μB per formula unit (μ₀M = 0.321 T). The moments within atomic spheres, whose radii are about 0.4 of each atom's shortest bond and so grow with it, are Cr 2.44 μB.", "This is the lowest state found from 12 collinear starts. On the structure relaxed from parallel spins, rougher runs with fewer k-points give the states these energies in meV per Cr, by the share of Cr–Cr pairs that are opposed: parallel, 0; none at 3.14 Å and half at 5.52 Å, +0.5; 1/4 at 3.14 Å and 1/4 at 5.52 Å, +1.0; none at 3.14 Å and all at 5.52 Å, +1.0; all at 3.14 Å and all at 5.52 Å, +2.6. With the full k-points, and relaxed only where that promised a gain, the best other state lies 0.5 meV per Cr higher. The gap depends on the order: in PBE+U and on the same k-points, the other state, with opposed spins and no net moment, has a gap that is 0.12 eV wider. In the rougher runs, an opposed order at +3.0 meV per Cr has a gap in PBE+U that is 0.39 eV wider than parallel spins'. The list leaves out further states, from +1.3 up.", "Occupations of the d shells' natural orbitals, out of 1 for each spin, with U = 2.8 eV on Cr: Cr, majority 0.99 × 3, 0.31, 0.30 and minority 0.22 × 2, 0.08 × 2, 0.07.", "Band gap (PBE+U): 2.70 eV, indirect, from the zone-boundary point k = (0.5, 0.5, 0) to a point near k = (0, 0.02, 0.4). Both edges belong to the majority spin. The least direct gap within one spin is 2.83 eV, at the zone-boundary point k = (0.5, 0.5, 0). Here k is in the reciprocal axes of the conventional cell."]}, "run_times": {"this_calculation": ["PBE+U single point, 9 runs (spin-polarised): from 9 s (20 atoms, 32 k-points, light settings) to 21 s (20 atoms, 30 k-points, light settings) on 4 vCPUs, summing to 2.0 min.", "PBE+U single point, 11 runs (spin-polarised): from 5 s (40 atoms, 16 k-points, light settings) to 58 s (40 atoms, 128 k-points) on 16 vCPUs, summing to 3.2 min.", "PBE+U relaxation (20 atoms, 45 k-points, spin-polarised, 6 steps): 14 s on 16 vCPUs (Intel Xeon).", "PBE+U single point (20 atoms, 30 k-points, light settings): 12 s on 4 vCPUs (Intel Xeon).", "PBE+U single point with band energies, 3 runs (20 atoms, 256 k-points, spin-polarised): from 24 s (bands at 41 k-points) to 31 s (bands at 106 k-points) on 16 vCPUs, summing to 82 s.", "Together these used 86 vCPU-minutes."]}}